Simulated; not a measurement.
{"formula": "Cs2Ag2HfTe4", "space_group": "C222", "property": "effective masses", "method": {"name": "r²SCAN+rVV10 without spin–orbit coupling or phonons, as the bare bands' conductivity masses, averaged over each edge's carriers at 300 K", "program": "The DFT code and BoltzTraP2 26.3.1", "known_error": "In our tests against HSE06 with spin–orbit coupling, r²SCAN's mean masses were 8% off for the electrons of 12 semiconductors and 13% off for the holes of nine, which were mostly too light."}, "notes": ["A carrier's mass is the harmonic mean over directions.", "The distance to the next band is the least at one k-point, among the states within 0.1 eV of the edge.", "Spin–orbit coupling on its heavy atoms can change the masses markedly.", "Coordinates of k are in the reciprocal axes of the conventional cell.", "The remaining notes are on the crystal's structure and ground state.", "r²SCAN+rVV10 puts Cu's and Ag's filled d levels too high, so such a compound's gap is typically 0.6 to 1.1 eV too narrow, and can close."], "structure": {"cell": {"a": 6.541, "b": 15.196, "c": 6.534}, "sites": [["Cs", "4k", 0.25, 0.25, 0.2612], ["Ag", "2a", 0, 0, 0], ["Ag", "2c", 0.5, 0, 0.5], ["Hf", "2b", 0, 0.5, 0], ["Te", "8l", 0.2405, 0.3943, 0.7608]], "relaxed_in": "r²SCAN+rVV10", "starting_structure": "a calculated one, made by putting other elements into a structure from the Materials Project or the Crystallography Open Database and relaxing it with the learned potential PET-OMat"}, "values": {"electron_mass_mₑ": 0.55, "electron_masses_by_direction_mₑ": {"along a": 0.43, "along c": 0.58, "along b": 0.72}, "electron_density_of_states_mass_mₑ": 0.55, "effective_density_of_conduction_states_at_300_K_per_cm3": 1e+19, "conduction_bottom_at": "zone-boundary point k = (0, 1, 0)", "distance_to_the_next_conduction_band_eV": 0.62, "hole_mass_mₑ": 0.83, "hole_masses_by_direction_mₑ": {"along b": 0.53, "along c": 1.0, "along a": 1.4}, "hole_density_of_states_mass_mₑ": 0.89, "effective_density_of_valence_states_at_300_K_per_cm3": 2.1e+19, "valence_top_at": "zone-boundary point k = (0, 0, 0.5)", "distance_to_the_next_valence_band_eV": 0.4}, "ground_state": {"method": "r²SCAN+rVV10", "program": "dft", "energy_above_hull_meV_per_atom": 0, "magnetic_order": "none"}, "run_times": {"this_property": ["r²SCAN+rVV10 single point with band energies (9 atoms, 36 k-points, bands at 36 k-points): 35 s on 4 vCPUs (Intel Xeon).", "r²SCAN+rVV10 single point with band energies, 5 runs (9 atoms, 36 k-points): from 14 s (bands at 56 k-points) to 41 s (bands at 320 k-points) on 16 vCPUs (Intel Xeon), summing to 2.3 min.", "BoltzTraP2, band interpolation and Boltzmann transport (9 atoms, 4 bands, 507 irreducible k-points): 9 s on 4 vCPUs (AMD EPYC).", "Together these used 40 vCPU-minutes."]}}